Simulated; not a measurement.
{"formula": "MoNi2Ir", "space_group": "Pnma", "property": "Bader charges", "method": {"name": "r²SCAN, with Bader's analysis of the density", "program": "our DFT code", "known_error": "In our tests on over 100 crystals, our DFT code's and VASP's mean charges of an element differed by 0.01 e in the median, and by about 0.3 e at most, in perchlorates, where our DFT code's match a calculation with all the electrons."}, "notes": ["A Bader charge is not an oxidation state: in a salt it's usually smaller, and in an alloy it also counts how the atoms share the space.", "Our own script averages the atoms' charges, and gives any maximum of the density on a bond between two like atoms of a non-metal or metalloid to those atoms.", "Electrons between the atoms, as in an electride, count as an atom's unless the density has a maximum there.", "The values leave out spin–orbit coupling."], "structure": {"cell": {"a": 9.198, "b": 4.22, "c": 5.193}, "sites": [["Mo", "4c", 0.0787, 0.25, 0.2502], ["Ni", "4c", 0.0834, 0.25, 0.7404], ["Ni", "4c", 0.3369, 0.25, 0.0058], ["Ir", "4c", 0.3315, 0.25, 0.5017]], "relaxed_in": "r²SCAN", "starting_structure": "a calculated one from the Alexandria database"}, "values": {"mean_charges_e": {"Mo": 0.99, "Ni": -0.09, "Ir": -0.81}, "mean_basin_volumes_Å3": {"Mo": 12.3, "Ni": 10.6, "Ir": 16.9}}, "ground_state": {"method": "r²SCAN", "program": "our DFT code", "energy_above_hull_meV_per_atom": 0, "magnetic_order": "none"}, "run_times": {"this_property": ["Our DFT code, r²SCAN single point with Bader charges (16 atoms, 432 k-points): 24 s on 16 vCPUs (AMD EPYC)."]}}